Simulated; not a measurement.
{"formula": "LaYSb2", "space_group": "R-3m", "property": "plasma frequency and Fermi velocity", "method": {"name": "r²SCAN+rVV10", "program": "The DFT code and BoltzTraP2 26.3.1", "known_error": "In our tests on 28 metals, its plasma frequencies missed the measured ones by 13% in the median and were mostly too high, most of all in the magnets Fe and FeSn, at 1.7 and 2.6 times the measured."}, "notes": ["BoltzTraP2 interpolated the bands from 1248 irreducible k-points. The sums over the Fermi surface are at 300 K, without spin–orbit coupling. The plasma frequency is Drude's, unscreened. All electrons are taken to have one mean free path λ, which isn't calculated. Correlations that make electrons heavier are left out."], "structure": {"cell": {"a": 4.5, "c": 21.983}, "sites": [["La", "3a", 0, 0, 0], ["Y", "3b", 0, 0, 0.5], ["Sb", "6c", 0, 0, 0.2456]], "relaxed_in": "r²SCAN+rVV10", "starting_structure": "a calculated one from the Alexandria database"}, "values": {"plasma_frequency_eV": 1.62, "rms_fermi_velocity_1e5_m_per_s": 5.66, "resistivity_times_mean_free_path_1e-16_ohm_m2": 108}, "ground_state": {"method": "r²SCAN+rVV10", "program": "dft", "energy_above_hull_meV_per_atom": 6, "magnetic_order": "none"}, "notes_on_the_results": {"notes": ["On their own k-mesh, these sums have 0.10 states per eV and atom at the Fermi level."]}, "run_times": {"this_property": ["r²SCAN+rVV10 single point with band energies, 2 runs (4 atoms, 392 k-points): 16 s (bands at 88 k-points) and 16 s (bands at 169 k-points) on 4 vCPUs (AMD EPYC).", "r²SCAN+rVV10 single point with band energies, 5 runs (4 atoms, 392 k-points): from 7 s (bands at 320 k-points) to 16 s (bands at 1,248 k-points) on 16 vCPUs (AMD EPYC), summing to 49 s.", "BoltzTraP2, band interpolation and Boltzmann transport, 4 runs (4 atoms, 4 bands): from 3 s (88 irreducible k-points) to 11 s (1,248 irreducible k-points) on 4 vCPUs (AMD EPYC), summing to 24 s.", "Together these used 17 vCPU-minutes."]}}